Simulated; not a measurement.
{"formula": "RbGd2CuS4", "space_group": "Cmcm", "property": "band gap", "method": {"name": "HSE06, without phonons or spin–orbit coupling", "program": "dft", "known_error": "In our tests on 80 compounds of Cu or Ag, HSE06 missed the measured gap by 0.35 eV on average, and was usually too narrow."}, "notes": ["HSE06 with spin–orbit coupling isn't set up here for magnets.", "Coordinates of k are in the reciprocal axes of the conventional cell.", "The remaining notes are on the crystal's structure and ground state.", "r²SCAN can choose the wrong magnetic order, or give one to a crystal that really has none."], "values": {"band_gap_eV": 1.96, "gap_type": "indirect", "valence_top_at": "Γ", "conduction_bottom_at": "zone-boundary point k = (0, 1, 0)", "least_direct_gap_eV": 2.09, "least_direct_gap_at": "zone-boundary point k = (0, 1, 0)", "band_gap_with_spin_orbit_eV": null}, "structure": {"cell": {"a": 4.009, "b": 13.836, "c": 13.821}, "sites": [["Rb", "4c", 0, 0.1062, 0.25], ["Gd", "8f", 0, 0.3656, 0.0613], ["Cu", "4c", 0, 0.8339, 0.25], ["S", "4a", 0, 0, 0], ["S", "4c", 0, 0.423, 0.25], ["S", "8f", 0, 0.2601, 0.6103]], "relaxed_in": "r²SCAN", "starting_structure": "a measured one from the Crystallography Open Database"}, "ground_state": {"method": "r²SCAN", "program": "dft", "energy_above_hull_meV_per_atom": 0, "band_gap_eV": 1.24, "magnetic_order": "antiferromagnetic"}, "run_times": {"this_property": ["HSE06 single point with band energies (16 atoms, 24 k-points, bands at 2 k-points, spin-polarised): 84 s on 16 vCPUs (AMD EPYC)."]}}